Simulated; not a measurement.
{"formula": "MgPdF6", "space_group": "R-3", "property": "band gap", "method": {"name": "HSE06, without phonons or spin–orbit coupling, but for the values that name the coupling", "program": "dft", "known_error": "We have no test on such crystals, and in our tests on nine compounds of Pd, Pt or Ir without moments, none an oxide, fluoride or chloride, HSE06 missed the measured gap by 0.3 eV on average, either way."}, "notes": ["If this gap lies between the filled and the empty d levels of Pd, excitations within that shell can absorb light far below it.", "Coordinates of k are in the reciprocal axes of the conventional cell."], "structure": {"cell": {"a": 4.954, "c": 13.546}, "sites": [["Mg", "3a", 0, 0, 0], ["Pd", "3b", 0, 0, 0.5], ["F", "18f", 0.009, 0.3635, 0.2488]], "relaxed_in": "r²SCAN", "starting_structure": "a measured one from the Crystallography Open Database"}, "values": {"band_gap_eV": 4.22, "gap_type": "direct", "valence_top_at": "zone-boundary point k = (0, 0.5, 1)", "conduction_bottom_at": "zone-boundary point k = (0, 0.5, 1)", "least_direct_gap_eV": 4.22, "band_gap_with_spin_orbit_eV": 4.22}, "ground_state": {"method": "r²SCAN", "program": "dft", "energy_above_hull_meV_per_atom": 0, "band_gap_eV": 2.45, "magnetic_order": "none"}, "notes_on_the_results": {"notes": ["Spin–orbit coupling doesn't change the gap in r²SCAN on this structure, and so is taken not to change HSE06's."]}, "run_times": {"this_property": ["HSE06 single point with band energies (8 atoms, 100 k-points, bands at 1 k-point): 12 s on 16 vCPUs (AMD EPYC).", "r²SCAN+SOC single point with band energies (8 atoms, 100 k-points, with a search for the band edges): 16 s on 16 vCPUs (AMD EPYC).", "Together these used 7.5 vCPU-minutes.", "Of these, the runs added for a study of the band edges with spin–orbit coupling used 4.3 vCPU-minutes."]}}